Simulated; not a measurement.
{"formula": "WSe2", "space_group": "P6_3/mmc", "property": "a dopant's or impurity's charge states, levels and formation energy", "of": {"defect": "B on W's site"}, "series": ["Guests on W's site in WSe2 (P6_3/mmc)", "B on W's site in different crystals"], "results": {"r²SCAN+rVV10": {"method": {"name": "r²SCAN+rVV10 supercell at one k-point, searched from several starting structures in PBEsol, corrected for its size, and set against HSE06's band edges, with the energies of the states that are stable or nearly so from a larger supercell of 114 atoms at four k-points", "program": "VASP 6.6.1 for the supercells and the alignment of the band edges, and our DFT code for the host's permittivities, gap in HSE06 and competing phases, with our own scripts for the search, the relaxations and the size correction", "known_error": "As it's run here, 23 levels of single acceptors were 0.20 eV from measured ones on average, or 48% of their mean depth, and mostly too deep. It gave no value for 1 more, which may be the harder ones. The tests of the method as it's run here weren't blind: the calculation, and our rules for which values count, were refined after results on those cases had been seen, though nothing was fitted to them. With earlier builds and no larger supercell, a blind test missed our pass mark on 15 acceptors, whose depths were 0.20 eV from measured ones on average (75% of the mean depth), and mostly too large. Formation energies were checked only for 8 interstitial 3d metals in Si, and were 0.43 eV (16%) from measured ones on average, and mostly too low.", "formation_energies": "They are VASP's, all raised by 0.04 eV, which is our DFT code's difference from it on single points at a charge of −1, each with its own elements. That is because VASP's PAW files here are lighter."}, "values": {"host_band_gap_in_HSE06_eV": 1.5, "stable_charges": [1, 0, -1, -2, -3], "transition_levels": [{"charges": "+1/0", "above_valence_band_eV": 0.04, "below_conduction_band_eV": 1.47}, {"charges": "0/-1", "above_valence_band_eV": 0.58, "below_conduction_band_eV": 0.92}, {"charges": "-1/-2", "above_valence_band_eV": 0.94, "below_conduction_band_eV": 0.56}, {"charges": "-2/-3", "above_valence_band_eV": 1.47, "below_conduction_band_eV": 0.03}], "formation_energy_with_fermi_level_at_valence_band_top_eV": {"+1": 3.5, "0": 3.54, "-1": 4.12, "-2": 5.07, "-3": 6.54}, "formation_energy_with_fermi_level_in_mid_gap_eV": 3.37, "growth_for_these_energies": {"favours_the_defect": "most", "chemical_potentials_from_elements_at_0_K_eV": {"B": -0.44, "W": -1.77}, "in_equilibrium_with": ["solid BSe₂ from the Materials Project"]}, "unpaired_electrons": {"+1": 0, "0": null, "-1": null, "-2": 1, "-3": 0}}, "bader_charges": {"method": "Bader's partition of r²SCAN+rVV10's density in our DFT code, on VASP's structures and spins, in units of e. They are usually much smaller than formal charges.", "by_the_cell's_charge": {"+1": {"guest": 0.75, "atom_that_it_replaces": 1.18, "nearest_neighbours": [{"element": "Se", "count": 4, "mean_charge": -0.52, "in_the_perfect_crystal": -0.59}]}, "0": {"guest": 0.78, "atom_that_it_replaces": 1.18, "nearest_neighbours": [{"element": "Se", "count": 4, "mean_charge": -0.56, "in_the_perfect_crystal": -0.59}]}, "−1": {"guest": 0.76, "atom_that_it_replaces": 1.18, "nearest_neighbours": [{"element": "Se", "count": 4, "mean_charge": -0.58, "in_the_perfect_crystal": -0.59}]}, "−2": {"guest": 0.79, "atom_that_it_replaces": 1.18, "nearest_neighbours": [{"element": "Se", "count": 4, "mean_charge": -0.61, "in_the_perfect_crystal": -0.59}]}, "−3": {"guest": 0.78, "atom_that_it_replaces": 1.18, "nearest_neighbours": [{"element": "Se", "count": 4, "mean_charge": -0.63, "in_the_perfect_crystal": -0.59}]}}}, "second_code": {"method": "Our DFT code repeated the stable states in r²SCAN+rVV10 as single points on VASP's structures and spins, with its own PAW files and its own energies of the elements. It then searched each for a lower electronic state, with the spin free and the atoms held. The structures, the band edges, any change in a larger supercell and any hydrogen-like estimate are taken from the first calculation, so those aren't checked.", "levels_above_valence_band": {"(+1/0)": {"VASP_eV": 0.04, "dft_eV": 0.04, "difference_as_percent_of_the_gap": 0.1}, "(0/−1)": {"VASP_eV": 0.58, "dft_eV": 0.58, "difference_as_percent_of_the_gap": -0.5}, "(−1/−2)": {"VASP_eV": 0.94, "dft_eV": 0.96, "difference_as_percent_of_the_gap": 1.1}, "(−2/−3)": {"VASP_eV": 1.47, "dft_eV": 1.48, "difference_as_percent_of_the_gap": 0.8}}, "formation_energy_from_the_elements_in_mid_gap": {"VASP_eV": 4.66, "dft_eV": 4.7, "difference_as_percent": 0.9}, "search_by_charge": {"+1": "It found no state more than 0.05 eV lower.", "0": "It found no state more than 0.05 eV lower.", "−1": "It found no state more than 0.05 eV lower.", "−2": "It found no state more than 0.05 eV lower.", "−3": "It found no state more than 0.05 eV lower."}}, "g0w0": {"method": "Our DFT code ran G₀W₀ from r²SCAN, without spin–orbit coupling, on the host's own cell, with a k-mesh of 5×5×2, and on the defect's closed shells, with the supercell's 54 sites and one k-point. A closed shell's quasiparticle gives the level with the atoms held, and our own code corrects that for the cell's size, taking its charge as a point. It also adds the change that treating the layers as dielectric slabs makes to r²SCAN+rVV10's level in that cell. VASP's energy of the relaxation that follows is added where an electron leaves, and subtracted where one arrives. A level that takes several electrons at once is the mean of its steps. These levels weren't converged in the cell's size or checked against measurements, and a d or f level can depend strongly on the functional from which G₀W₀ starts.", "host's_gap_eV": 1.48, "levels": {"(+1/0)": {"r²SCAN+rVV10's_level_as_percent_of_HSE06's_gap": 2, "G₀W₀'s_level_above_its_valence_band_eV": -0.03, "as_percent_of_its_gap": -2, "steps": [{"from_charge": 1, "to_charge": 0, "G₀W₀'s_level_with_the_atoms_held_eV": 0.21, "r²SCAN+rVV10's_relaxation_energy_eV": 0.06, "change_in_a_larger_supercell_eV": -0.19}]}, "(−2/−3)": {"r²SCAN+rVV10's_level_as_percent_of_HSE06's_gap": 98, "doubt": "Our DFT code warned of this quasiparticle, or it mixes several of r²SCAN's orbitals.", "G₀W₀'s_level_above_its_valence_band_eV": 1.65, "as_percent_of_its_gap": 112, "steps": [{"from_charge": -3, "to_charge": -2, "G₀W₀'s_level_with_the_atoms_held_eV": 1.67, "r²SCAN+rVV10's_relaxation_energy_eV": 0.06, "change_in_a_larger_supercell_eV": -0.08}]}}}}, "HSE06": {"method": {"name": "HSE06 supercell at one k-point, with the atoms relaxed from where r²SCAN+rVV10 left them after a search in PBEsol, and also from where the other hybrid did, and corrected for its size, with r²SCAN+rVV10's changes of energy in a larger supercell of 114 atoms at four k-points", "program": "Our DFT code, after the semilocal runs in VASP 6.6.1, with our own scripts for the search, the relaxations and the size correction", "known_error": "As it's run here, 22 levels of single acceptors were 0.12 eV from measured ones on average, or 29% of their mean depth. It gave no value for 2 more, which may be the harder ones. The tests of the method as it's run here weren't blind: the calculation, and our rules for which values count, were refined after results on those cases had been seen, though nothing was fitted to them."}, "values": {"host_band_gap_eV": 1.51, "stable_charges": [0, -1, -2, -3], "transition_levels": [{"charges": "0/-1", "above_valence_band_eV": 0.49, "below_conduction_band_eV": 1.02}, {"charges": "-1/-2", "above_valence_band_eV": 0.89, "below_conduction_band_eV": 0.62}, {"charges": "-2/-3", "above_valence_band_eV": 1.44, "below_conduction_band_eV": 0.08}], "capture_of_a_carrier": {"check_of_the_relaxation_energy": {"method": "r²SCAN+rVV10 in VASP, on its own structures, corrected for each cell's size", "in_the_first_supercell_at_one_k_point_eV": 0.09, "in_114_atoms_with_four_k_points_eV": 0.06}, "charge_before": 0, "captures": "electron", "zero_phonon_line_eV": 1.02, "relaxation_energy_eV": 0.11, "mean_phonon_energy_meV": 17, "huang_rhys_factor": 6.6, "classical_barrier_to_nonradiative_capture_eV": 1.83, "emission_peak_if_radiative_eV": 0.91, "emission_width_at_300_K_eV": 0.18}}, "second_code": {"method": "For a random sample, VASP repeated this study in HSE06 with its own PAW files, from the same structures of r²SCAN's, which it relaxed. It shares the host's gap, the step from the supercell's k-point to the valence-band top, the permittivity and r²SCAN's changes in a larger supercell. It tried only the spins that r²SCAN had, and made no search for a lower state.", "levels_above_valence_band": {"(0/−1)": {"dft_eV": 0.49, "VASP_eV": 0.51, "difference_as_percent_of_the_gap": 1.1}, "(−1/−2)": {"dft_eV": 0.89, "VASP_eV": 0.87, "difference_as_percent_of_the_gap": -1.1}, "(−2/−3)": {"dft_eV": 1.44, "VASP_eV": 1.43, "difference_as_percent_of_the_gap": -0.1}}, "formation_energy_from_the_elements_in_mid_gap": {"dft_eV": 4.83, "VASP_eV": 4.81, "difference_as_percent": -0.3}}}, "DD-RSH-CAM": {"method": {"name": "DD-RSH-CAM supercell at one k-point, with the atoms relaxed from where r²SCAN+rVV10 left them after a search in PBEsol, and also from where the other hybrid did, and corrected for its size, with r²SCAN+rVV10's changes of energy in a larger supercell of 114 atoms at four k-points", "program": "Our DFT code, after the semilocal runs in VASP 6.6.1, with our own scripts for the search, the relaxations and the size correction", "known_error": "As it's run here, 20 levels of single acceptors were 0.53 eV from measured ones on average, or 122% of their mean depth, and mostly too deep. We count that as a miss. It gave no value for 4 more, which may be the harder ones. The tests of the method as it's run here weren't blind: the calculation, and our rules for which values count, were refined after results on those cases had been seen, though nothing was fitted to them."}, "values": {"host_band_gap_eV": 1.51, "stable_charges": [0, -1, -2, -3], "transition_levels": [{"charges": "0/-1", "above_valence_band_eV": 0.53, "below_conduction_band_eV": 0.98}, {"charges": "-1/-2", "above_valence_band_eV": 0.92, "below_conduction_band_eV": 0.59}, {"charges": "-2/-3", "above_valence_band_eV": 1.45, "below_conduction_band_eV": 0.06}], "capture_of_a_carrier": {"check_of_the_relaxation_energy": {"method": "r²SCAN+rVV10 in VASP, on its own structures, corrected for each cell's size", "in_the_first_supercell_at_one_k_point_eV": 0.09, "in_114_atoms_with_four_k_points_eV": 0.06}, "charge_before": 0, "captures": "electron", "zero_phonon_line_eV": 0.98, "relaxation_energy_eV": 0.1, "mean_phonon_energy_meV": 17, "huang_rhys_factor": 5.7, "classical_barrier_to_nonradiative_capture_eV": 1.96, "emission_peak_if_radiative_eV": 0.88, "emission_width_at_300_K_eV": 0.17}}, "second_code": {"method": "For a random sample, VASP repeated this study in DD-RSH-CAM with its own PAW files, from the same structures of r²SCAN's, which it relaxed. It shares the host's gap, the step from the supercell's k-point to the valence-band top, the permittivity and r²SCAN's changes in a larger supercell. It tried only the spins that r²SCAN had, and made no search for a lower state.", "levels_above_valence_band": {"(0/−1)": {"dft_eV": 0.53, "VASP_eV": 0.55, "difference_as_percent_of_the_gap": 1.5}, "(−1/−2)": {"dft_eV": 0.92, "VASP_eV": 0.91, "difference_as_percent_of_the_gap": -0.4}, "(−2/−3)": {"dft_eV": 1.45, "VASP_eV": 1.46, "difference_as_percent_of_the_gap": 0.9}}}}}, "formation_energy_from_the_elements_in_mid_gap": {"about": "The guest comes from its element at 0 K, and any atom that it replaces returns to its own, so no compound limits their chemical potentials. The Fermi level is in the middle of HSE06's gap, and each method has its own lowest charge there. The elements have r²SCAN's structures and magnetic orders in each method, but for weak moments and moves worth under 0.05 eV, and any change that r²SCAN found in a larger supercell is added in each. Unless it's noted otherwise, the r²SCAN and rev-vdW-DF2 values are VASP's, shifted by our DFT code's difference from it on single points in r²SCAN. The HSE06 value comes from the same code and supercells as its levels, with no dispersion forces. The rev-vdW-DF2 value comes from single points in VASP on r²SCAN's structures and spins, at each charge within 0.5 eV of the lowest in r²SCAN. HSE06's and rev-vdW-DF2's formation energies haven't been checked against measurements. HSE06's value rests on elemental W, and a hybrid is poorly suited to a metal with partly filled d bands.", "r²SCAN+rVV10": {"program": "VASP, shifted towards our DFT code", "charge": -1, "energy_eV": 4.7}, "HSE06": {"program": "our DFT code", "charge": -1, "energy_eV": 4.83, "by_charge_with_fermi_level_at_valence_band_top_eV": {"0": 5.09, "−1": 5.58, "−2": 6.47, "−3": 7.91}}, "rev-vdW-DF2": {"program": "VASP, shifted towards our DFT code", "charge": -1, "energy_eV": 4.61}, "agreement": {"on_the_sign": "they agree", "spread_eV": 0.22, "spread_as_percent_of_the_mean_size": 5}}, "explaining_quantities": {"about": "These are for the first supercell, and the charges that came out stable, except those whose energy is only an estimate. Each functional relaxes from the last one's structure, and stops once it's predicted to gain under 8 meV more (16 in r²SCAN, after its first step), so distances may be a few hundredths of an Å off its own minimum, or still the last one's. One k-point can split bonds that should be equal, by as much as 6% for a soft centre in a narrow gap, and so a splitting of that size doesn't show a real distortion. A guest's move off its site may be false too. Orbitals are Kohn–Sham ones at the supercell's one k-point, which misses the band edges, and count from that functional's own valence-band top with no correction for the cell's charge, so they aren't transition levels. The nearest atoms needn't all be bonded.", "host_band_edges_on_r²SCAN+rVV10's_structure_with_the_mean_potentials_aligned": {"r²SCAN+rVV10": {"valence_band_top_eV": 0.0, "conduction_band_bottom_eV": 1.12}, "HSE06": {"valence_band_top_eV": -0.2, "conduction_band_bottom_eV": 1.3}}, "host_static_permittivity_in_r²SCAN_principal_values": [6.3, 14.6, 14.6], "r²SCAN+rVV10": {"moments_and_shares": "within VASP's atomic spheres", "nearest_atoms_of_the_replaced_atom_Å": {"Se": [2.52, 2.52, 2.53, 2.53, 2.53, 2.53]}, "by_charge": {"+1": {"nearest_atoms_Å": {"Se": [2.04, 2.07, 2.08, 2.13], "W": [3.19, 3.19]}, "guest_off_its_site_Å": 0.91, "largest_move_of_a_host_atom_Å": 0.88, "the_cell's_moment_μB": 0, "highest_filled_orbital": {"eV": -0.29, "percent_on_the_guest": 0}, "lowest_empty_orbital": {"eV": -0.02, "percent_on_the_guest": 1}}, "0": {"is_settled": false, "no_atom_moved_in_this_functional": true, "nearest_atoms_Å": {"Se": [2.03, 2.07, 2.07, 2.1], "W": [3.2, 3.2]}, "guest_off_its_site_Å": 0.9, "largest_move_of_a_host_atom_Å": 0.93, "the_cell's_moment_μB": 1, "moment_on_the_guest_μB": 0.01, "highest_filled_orbital": {"eV": 0.02, "percent_on_the_guest": 1}, "lowest_empty_orbital": {"eV": 0.34, "percent_on_the_guest": 1}}, "-1": {"is_settled": false, "no_atom_moved_in_this_functional": true, "nearest_atoms_Å": {"Se": [2.05, 2.07, 2.08, 2.08], "W": [3.17, 3.19]}, "guest_off_its_site_Å": 0.87, "largest_move_of_a_host_atom_Å": 0.86, "the_cell's_moment_μB": 2, "moment_on_the_guest_μB": 0.01, "highest_filled_orbital": {"eV": 0.39, "percent_on_the_guest": 1}, "lowest_empty_orbital": {"eV": 0.72, "percent_on_the_guest": 0}}, "-2": {"no_atom_moved_in_this_functional": true, "nearest_atoms_Å": {"Se": [2.03, 2.07, 2.07, 2.1], "W": [3.18, 3.18]}, "guest_off_its_site_Å": 0.84, "largest_move_of_a_host_atom_Å": 0.86, "the_cell's_moment_μB": 1, "moment_on_the_guest_μB": 0.0, "highest_filled_orbital": {"eV": 0.78, "percent_on_the_guest": 1}, "lowest_empty_orbital": {"eV": 1.13, "percent_on_the_guest": 0}}, "-3": {"no_atom_moved_in_this_functional": true, "nearest_atoms_Å": {"Se": [2.03, 2.07, 2.07, 2.1], "W": [3.17, 3.17]}, "guest_off_its_site_Å": 0.81, "largest_move_of_a_host_atom_Å": 0.79, "the_cell's_moment_μB": 0, "highest_filled_orbital": {"eV": 1.06, "percent_on_the_guest": 0}, "lowest_empty_orbital": {"eV": 1.48, "percent_on_the_guest": 0}}}}, "HSE06": {"moments_and_shares": "Hirshfeld's and Voronoi's, in our DFT code", "nearest_atoms_of_the_replaced_atom_Å": {"Se": [2.52, 2.52, 2.52, 2.52, 2.52, 2.52]}, "by_charge": {"0": {"nearest_atoms_Å": {"Se": [2.03, 2.06, 2.07, 2.1], "W": [3.2, 3.2]}, "guest_off_its_site_Å": 0.9, "largest_move_of_a_host_atom_Å": 0.94, "the_cell's_moment_μB": 1, "moment_on_the_guest_μB": 0.02, "highest_filled_orbital": {"eV": -0.08, "percent_on_the_guest": 2}, "lowest_empty_orbital": {"eV": 0.66, "percent_on_the_guest": 2}}, "-1": {"nearest_atoms_Å": {"Se": [2.04, 2.07, 2.07, 2.07], "W": [3.17, 3.19]}, "guest_off_its_site_Å": 0.87, "largest_move_of_a_host_atom_Å": 0.86, "the_cell's_moment_μB": 2, "moment_on_the_guest_μB": 0.02, "highest_filled_orbital": {"eV": 0.34, "percent_on_the_guest": 2}, "lowest_empty_orbital": {"eV": 1.11, "percent_on_the_guest": 2}}, "-2": {"nearest_atoms_Å": {"Se": [2.02, 2.06, 2.07, 2.09], "W": [3.18, 3.18]}, "guest_off_its_site_Å": 0.84, "largest_move_of_a_host_atom_Å": 0.86, "the_cell's_moment_μB": 1, "moment_on_the_guest_μB": 0.01, "highest_filled_orbital": {"eV": 0.78, "percent_on_the_guest": 2}, "lowest_empty_orbital": {"eV": 1.57, "percent_on_the_guest": 1}}, "-3": {"nearest_atoms_Å": {"Se": [2.02, 2.06, 2.06, 2.09], "W": [3.17, 3.17]}, "guest_off_its_site_Å": 0.81, "largest_move_of_a_host_atom_Å": 0.8, "the_cell's_moment_μB": 0, "highest_filled_orbital": {"eV": 1.17, "percent_on_the_guest": 1}, "lowest_empty_orbital": {"eV": 1.86, "percent_on_the_guest": 0}}}}, "DD-RSH-CAM": {"moments_and_shares": "Hirshfeld's and Voronoi's, in our DFT code", "nearest_atoms_of_the_replaced_atom_Å": {"Se": [2.52, 2.52, 2.52, 2.52, 2.52, 2.52]}, "by_charge": {"0": {"nearest_atoms_Å": {"Se": [2.03, 2.07, 2.07, 2.1], "W": [3.2, 3.2]}, "guest_off_its_site_Å": 0.9, "largest_move_of_a_host_atom_Å": 0.94, "the_cell's_moment_μB": 1, "moment_on_the_guest_μB": 0.02, "highest_filled_orbital": {"eV": -0.04, "percent_on_the_guest": 2}, "lowest_empty_orbital": {"eV": 0.71, "percent_on_the_guest": 2}}, "-1": {"nearest_atoms_Å": {"Se": [2.04, 2.07, 2.07, 2.08], "W": [3.17, 3.19]}, "guest_off_its_site_Å": 0.87, "largest_move_of_a_host_atom_Å": 0.87, "the_cell's_moment_μB": 2, "moment_on_the_guest_μB": 0.02, "highest_filled_orbital": {"eV": 0.35, "percent_on_the_guest": 2}, "lowest_empty_orbital": {"eV": 1.12, "percent_on_the_guest": 2}}, "-2": {"nearest_atoms_Å": {"Se": [2.02, 2.06, 2.07, 2.09], "W": [3.18, 3.18]}, "guest_off_its_site_Å": 0.84, "largest_move_of_a_host_atom_Å": 0.87, "the_cell's_moment_μB": 1, "moment_on_the_guest_μB": 0.01, "highest_filled_orbital": {"eV": 0.78, "percent_on_the_guest": 2}, "lowest_empty_orbital": {"eV": 1.55, "percent_on_the_guest": 1}}, "-3": {"nearest_atoms_Å": {"Se": [2.02, 2.06, 2.07, 2.09], "W": [3.17, 3.17]}, "guest_off_its_site_Å": 0.82, "largest_move_of_a_host_atom_Å": 0.8, "the_cell's_moment_μB": 0, "highest_filled_orbital": {"eV": 1.11, "percent_on_the_guest": 1}, "lowest_empty_orbital": {"eV": 1.89, "percent_on_the_guest": 0}}}}}, "structure": {"host": {"relaxed_in": "r²SCAN+rVV10", "relaxed_by": "our DFT code", "cell": {"a": 3.3, "c": 13.151}, "sites": [["W", "2c", "1/3", "2/3", 0.25], ["Se", "4f", "1/3", "2/3", 0.6234]], "starting_structure": "a measured one from the Crystallography Open Database"}, "defect_in_r²SCAN+rVV10": {"supercell_vectors_Å": [[9.9, 0.0, 0.0], [4.95, 8.574, 0.0], [0.0, 0.0, 13.151]], "the_16_nearest_atoms_from_the_guest_by_charge_Å": {"+1": [["Se", -1.52, -0.89, -1.02], ["Se", 1.79, -0.84, -0.61], ["Se", 0.17, 1.98, -0.62], ["Se", -0.85, -0.5, 1.89], ["W", -3.08, 0.19, 0.79], ["W", -1.37, -2.77, 0.79], ["Se", 2.0, -0.92, 2.61], ["Se", 0.21, 2.2, 2.62], ["W", 1.95, -2.87, 0.95], ["W", -1.5, 3.13, 0.96], ["W", 1.85, 3.06, 1.02], ["W", 3.58, 0.07, 1.02], ["Se", -3.08, 2.09, -0.78], ["Se", 0.27, -3.72, -0.79], ["Se", 3.46, 2.0, -0.63], ["Se", 0.26, 0.15, -4.05]], "0, not settled": [["Se", -1.53, -0.89, -1.01], ["Se", 1.78, -0.86, -0.62], ["Se", 0.14, 1.97, -0.63], ["Se", -0.83, -0.48, 1.87], ["W", -3.09, 0.18, 0.81], ["W", -1.38, -2.77, 0.81], ["Se", 1.96, -0.93, 2.6], ["Se", 0.18, 2.17, 2.6], ["W", -1.52, 3.07, 0.94], ["W", 1.89, -2.86, 0.94], ["W", 1.81, 3.05, 1.01], ["W", 3.55, 0.04, 1.01], ["Se", -3.13, 2.08, -0.78], ["Se", 0.24, -3.76, -0.79], ["Se", 3.42, 1.98, -0.63], ["Se", 0.24, 0.13, -4.05]], "-1, not settled": [["Se", -0.02, 1.75, 1.06], ["Se", -1.59, -1.16, 0.65], ["Se", 1.58, -1.17, 0.67], ["Se", 0.0, 0.99, -1.84], ["W", 1.67, 2.6, -0.73], ["W", -1.69, 2.61, -0.73], ["Se", -1.75, -1.32, -2.55], ["Se", 1.75, -1.33, -2.55], ["W", 3.39, -0.34, -0.88], ["W", -3.41, -0.32, -0.89], ["W", 1.7, -3.2, -0.91], ["W", -1.71, -3.22, -0.91], ["Se", 3.32, 1.57, 0.83], ["Se", -3.34, 1.58, 0.82], ["Se", -0.01, -0.34, 4.11], ["Se", 0.01, -4.08, 0.74]], "-2": [["Se", -1.49, -0.86, 1.07], ["Se", 1.78, -0.82, 0.66], ["Se", 0.18, 1.95, 0.67], ["Se", -0.87, -0.5, -1.84], ["W", -3.09, 0.18, -0.72], ["W", -1.39, -2.77, -0.72], ["Se", 1.99, -0.89, -2.53], ["Se", 0.22, 2.18, -2.54], ["W", 1.9, -2.81, -0.86], ["W", -1.47, 3.06, -0.87], ["W", 1.85, 3.09, -0.9], ["W", 3.61, 0.06, -0.9], ["Se", -3.09, 2.11, 0.85], ["Se", 0.28, -3.73, 0.86], ["Se", 3.46, 2.0, 0.74], ["Se", 0.26, 0.15, 4.13]], "-3": [["Se", -1.47, -0.86, 1.1], ["Se", 1.8, -0.78, 0.66], ["Se", 0.23, 1.95, 0.68], ["Se", -0.9, -0.52, -1.83], ["W", -3.09, 0.18, -0.68], ["W", -1.39, -2.77, -0.68], ["Se", 0.27, 2.18, -2.51], ["Se", 2.02, -0.85, -2.52], ["W", -1.41, 3.08, -0.84], ["W", 1.96, -2.78, -0.84], ["W", 1.92, 3.1, -0.85], ["W", 3.65, 0.11, -0.85], ["Se", -3.03, 2.13, 0.88], ["Se", 0.32, -3.69, 0.89], ["Se", 3.53, 2.04, 0.81], ["Se", 0.29, 0.17, 4.17]]}}}, "notes": {"on all the methods": ["Charges from +1 to −3 were calculated, in a supercell of 54 atoms whose images lie 9.9 Å apart. There, at one mean-value k-point, away from Γ, VASP relaxed 86 defect structures with PBEsol, and then, with r²SCAN+rVV10, the best at each charge that the defect held. A relaxation stops, often at its first step in the second functional, once it is predicted to gain under 4 meV more in the first or 8 meV in the second (16 after its first step), and that gain is counted. One that runs out of steps may have up to 50 meV left. The size correction (after Kumagai and Oba) uses a static permittivity of 6.4 to 14.6 by axis. That correction takes the crystal as uniform, and served for the search's comparisons of sites, structures and spins in PBEsol and r²SCAN+rVV10, and for relaxation energies. For the formation energies and levels it was then replaced, in each functional and supercell, by a like correction for a Gaussian charge in a stack of dielectric slabs, one for each layer, with 0.7 Å of vacuum between them and the same overall permittivities. That includes a dipole across the nearest gap between layers, whose size was matched to the far atoms' potentials. None of the tests against measurements used the slabs. Of the structures in PBEsol, 60 began from random distortions, at charges of +1, 0, −1, −2 and −3. Where PBEsol left other forms near the best there, the lowest few were relaxed in r²SCAN+rVV10 too. That stage found no clearly lower state that is counted. Since the first supercell's size can decide between close structures, six more of them, at charges of +1, 0, −1 and −2, were relaxed in r²SCAN+rVV10 in a larger one too. No clearly lower state came of that.", "Only the nearest neighbours are listed, so longer bonds may be left out.", "Every value leaves out spin–orbit coupling, which in r²SCAN+rVV10 narrows the host's gap by 0.08 eV (7%).", "The host was relaxed with its symmetry kept. On a coarser k-mesh that both codes took, VASP's gap with the supercell's PAW files differs from our DFT code's in HSE06 by +0.019 eV (+1.3%), and in DD-RSH-CAM by +0.040 eV (+2.7%).", "DD-RSH-CAM's share of exact exchange comes from the electronic permittivity in r²SCAN, and wasn't made self-consistent. Fitted to the screening in the random-phase approximation on r²SCAN's bands, its inverse range is 1.36 Å⁻¹.", "The search can still miss a lower structure. In 91 settled defects of a random sample, twelve further random starting structures at each charge that they held lowered the least energy at some Fermi level by over 0.1 eV in 11, in r²SCAN's first supercell. The median of those falls was 0.4 eV (17% of the gap), and the largest 1.9 eV. Counting unstable charges too, 27 of 424 states fell by over 0.1 eV. This record's values include no such further random structures.", "To scale any error here, 0.1 eV is 6.7% of this crystal's gap in HSE06. The tests and other runs of ours that the methods' notes cite mostly used earlier builds of the programs."], "on r²SCAN+rVV10": ["Aligned by the mean electrostatic potential, HSE06's valence-band top lies 0.20 eV below r²SCAN+rVV10's, and its conduction-band bottom 0.18 eV above r²SCAN+rVV10's, whose gap is 1.12 eV with the supercell's settings. Unless it is said below, a deep level stays put while those edges move, so its depth changes by that edge's shift.", "With r²SCAN+rVV10, VASP also relaxed the states that are stable or nearly so in a larger supercell, of 114 atoms whose images lie 14.4 Å apart, and corrected them likewise. That changed their energies by +0.30 eV at +1, +0.12 eV at 0, +0.03 eV at −1, −0.04 eV at −2, −0.26 eV at −2 with the hole trapped and −0.12 eV at −3. In that cell they and the perfect crystal were last relaxed with four k-points in place of one, which by itself changed their energies by up to 0.06 eV, except that a state with a trapped or a widely spread carrier kept one, and takes that change from a state without it. The results include those changes, while the structures and the relaxation that follows a capture are the first cell's. Any other charge takes the change of the nearest one that was repeated without a trapped carrier. Counting from the valence-band top, the first cell alone gave (+1/0) at 0.22 eV; (0/−1) at 0.67 eV; (−1/−2) at 1.01 eV. A still larger cell might move (+1/0) by up to as much again, either way.", "At a charge of −1, with two unpaired electrons and 74% of the atoms' spin on four W, it has 4 Se at 2.05 to 2.08 Å, where W had 6 Se at 2.53 Å (of which 2 Se are now 3.37 Å away), and lies 0.9 Å off the site, and one Se atom has moved 0.9 Å towards the defect's site. At a charge of 0, with one unpaired electron and 79% of the atoms' spin on four W, it has 4 Se at 2.03 to 2.10 Å, where W had 6 Se at 2.53 Å (of which 2 Se are now 3.39 Å away), and lies 0.9 Å off the site, and one Se atom has moved 0.9 Å towards the defect's site. At a charge of −2, with one unpaired electron and 63% of the atoms' spin on two W, it has 4 Se at 2.03 to 2.10 Å, where W had 6 Se at 2.53 Å (of which 2 Se are now 3.35 Å away), and lies 0.8 Å off the site, and one Se atom has moved 0.9 Å towards the defect's site. At a charge of +1, it has 4 Se at 2.04 to 2.13 Å, where W had 6 Se at 2.53 Å (of which 2 Se are now 3.42 Å away), and lies 0.9 Å off the site, and one Se atom has moved 0.9 Å towards the defect's site. At a charge of −3, it has 4 Se at 2.03 to 2.10 Å, where W had 6 Se at 2.53 Å (of which 2 Se are now 3.34 Å away), and lies 0.8 Å off the site, and one Se atom has moved 0.8 Å towards the defect's site.", "At a charge of 0 the defect can capture an electron from the conduction-band bottom, which frees 0.92 eV. The atoms then move, by 2.4 amu^½ Å in mass-weighted distance, and give 0.09 eV to phonons, so the emission peaks at 0.82 eV. By the forces that set off that motion, the phonons' mean energy is 19 meV, and so the Huang–Rhys factor is 4.9. That makes the band 0.10 eV wide at half its height in the cold, and 0.17 eV at 300 K. The two states' parabolas cross 1.8 eV up, which is the classical barrier to capture without light. Any error in HSE06's gap passes into these energies. Stiff modes rule the phonons' mean energy, so the Huang–Rhys factor is a lower bound. In our tests of an earlier version of this method in GaN, emission peaks were 0.15 to 0.9 eV too low, or 4 to 26% of its gap.", "Each layer's mean position in its plane was held, since in a supercell one defect can make whole layers slide, as it couldn't in a large crystal. The spin isn't settled, since in the first supercell, with three unpaired electrons the charge of 0 lies only about 0.14 eV higher than with one; and with no unpaired electrons the charge of −1 lies only about 0.01 eV higher than with two. That near the conduction-band bottom, and at so high a charge, (−2/−3) may not lie in the gap at all, given the error of the correction for the cell's size.", "The level (+1/0) lies inside r²SCAN's own valence band, and would leave the gap if it moved with that edge to HSE06's. The level (−2/−3) lies inside r²SCAN's own conduction band, and would leave the gap if it moved with that edge to HSE06's. The level (+1/0) lies so near the valence-band top that the charge +1 may not be stable.", "The chemical potentials rest on energies at 0 K in r²SCAN+rVV10, by our DFT code, of the elements, the host and any competing phases, each relaxed within its symmetry and searched for lower magnetic states in small cells. Those phases were picked from lists of known and predicted crystals by earlier calculations and learned potentials' estimates, so one may have been missed. Unmeasured cells that seem to be only the host with a little of the guest weren't counted.", "The formation energy depends only on the difference between the two chemical potentials, and other pairs may give the same.", "The potentials depend on a compound of which our lists have no measured structure. If it isn't really so stable, the defect would usually cost less.", "This B has no valence electron left to give once the defect's charge is −1, so at +1 the further holes are on the host's atoms."], "on HSE06": ["Our DFT code then relaxed the perfect cell and ten of the defect's structures in HSE06, on the same lattice but without dispersion forces. The perfect cell's atoms moved by up to 0.01 Å, which gained 0.03 eV, and the defect's structures were given the same moves beforehand. The valence-band top and the gap of 1.51 eV are HSE06's by our DFT code for the crystal's own cell, whose atoms were relaxed likewise, but on a k-mesh and with its symmetry kept. That widened the gap by 0.01 eV.", "At each structure's end our DFT code searched for a lower electronic state, with the net spin free. The atoms were held in that search, so it can miss a state that is lower only once they have moved. At a charge of +1 the state that counts is that search's, with opposed moments and no net spin, and lies 0.04 eV below the state with no net spin from which the search began, which is part of its gain on relaxing.", "At a charge of +1 the defect was also relaxed from the structure and spin that it has in DD-RSH-CAM, which gave no clearly lower state that it holds tightly.", "With r²SCAN+rVV10, VASP also relaxed the states that are stable or nearly so in a larger supercell, of 114 atoms whose images lie 14.4 Å apart, and corrected them likewise. That changed their energies by +0.30 eV at +1, +0.12 eV at 0, +0.03 eV at −1, −0.04 eV at −2 and −0.12 eV at −3. In that cell they and the perfect crystal were last relaxed with four k-points in place of one, which by itself changed their energies by up to 0.06 eV, except that a state with a trapped or a widely spread carrier kept one, and takes that change from a state without it. HSE06 wasn't run in that cell, and its energies at those charges are given the same changes. A still larger cell might move a level by up to as much again, either way. Any other charge takes the change of the nearest one that was repeated without a trapped carrier. Where its own hole is spread and not trapped, that state takes the change of the one without it.", "As the Fermi level rises through the gap, the defect's charge goes from 0 to −1, then −2, then −3. (0/−1) lies 0.49 eV above the valence-band top and 1.02 eV below the conduction-band bottom. (−1/−2) lies 0.89 eV above the valence-band top and 0.62 eV below the conduction-band bottom. (−2/−3) lies 1.44 eV above the valence-band top and 0.08 eV below the conduction-band bottom. No positive state was found to be stable in the gap (though the crossing (+1/0) lies only 0.03 eV inside the valence band).", "Counting from the valence-band top, the study from r²SCAN+rVV10's energies, in HSE06's gap of 1.50 eV on r²SCAN's structure, has (+1/0) at 0.03 eV; (0/−1) at 0.59 eV; (−1/−2) at 0.95 eV; (−2/−3) at 1.47 eV.", "At a charge of −1, with two unpaired electrons and 67% of the atoms' spin on four W, it has 4 Se at 2.04 to 2.07 Å, where W had 6 Se at 2.52 Å (of which 2 Se are now 3.36 Å away), and lies 0.9 Å off the site, and one Se atom has moved 0.9 Å towards the defect's site. At a charge of 0, with one unpaired electron and 68% of the atoms' spin on four W, it has 4 Se at 2.03 to 2.10 Å, where W had 6 Se at 2.52 Å (of which 2 Se are now 3.38 Å away), and lies 0.9 Å off the site, and one Se atom has moved 0.9 Å towards the defect's site. At a charge of −2, with one unpaired electron and 54% of the atoms' spin on two W, it has 4 Se at 2.02 to 2.09 Å, where W had 6 Se at 2.52 Å (of which 2 Se are now 3.34 Å away), and lies 0.8 Å off the site, and one Se atom has moved 0.9 Å towards the defect's site. At a charge of −3, it has 4 Se at 2.02 to 2.09 Å, where W had 6 Se at 2.52 Å (of which 2 Se are now 3.34 Å away), and lies 0.8 Å off the site, and one Se atom has moved 0.8 Å towards the defect's site.", "The defect's own relaxation in HSE06 gained 0.05 eV at +1, 0.01 eV at 0, 0.01 eV at −1, 0.01 eV at −2 and 0.01 eV at −3.", "At a charge of 0 the defect can capture an electron from the conduction-band bottom, which frees 1.02 eV. The atoms then move, by 2.2 amu^½ Å in mass-weighted distance, and give 0.11 eV to phonons, so the emission peaks at 0.91 eV. By the forces that set off that motion, the phonons' mean energy is 17 meV, and so the Huang–Rhys factor is 6.6. That makes the band 0.10 eV wide at half its height in the cold, and 0.18 eV at 300 K. The two states' parabolas cross 1.8 eV up, which is the classical barrier to capture without light. Any error in HSE06's gap passes into these energies. Stiff modes rule the phonons' mean energy, so the Huang–Rhys factor is a lower bound. This hybrid's light, as it's calculated here, wasn't checked against measurement.", "Each layer's mean position in its plane was held, since in a supercell one defect can make whole layers slide, as it couldn't in a large crystal. That near the conduction-band bottom, and at so high a charge, (−2/−3) may not lie in the gap at all, given the error of the correction for the cell's size."], "on DD-RSH-CAM": ["Our DFT code then relaxed the perfect cell and ten of the defect's structures in DD-RSH-CAM, on the same lattice but without dispersion forces. The perfect cell's atoms moved by up to 0.01 Å, which gained 0.02 eV, and the defect's structures were given the same moves beforehand. The valence-band top and the gap of 1.51 eV are DD-RSH-CAM's by our DFT code for the crystal's own cell, whose atoms were relaxed likewise, but on a k-mesh and with its symmetry kept. That widened the gap by 0.01 eV. DD-RSH-CAM's share of exact exchange falls from 100% at short range to 8% at long range, which is the inverse of the crystal's electronic permittivity, and is half way between at 0.4 Å. Where a band edge is made of d levels whose shell isn't full, DD-RSH-CAM's gap can be far too wide: by 1 to 3 eV in the monoxides from MnO to NiO (Liu et al., 2020, J. Phys.: Condens. Matter 32, 015502). In our tests it is 0.7 eV too wide in TiO₂, whose shell is empty, and in LiCoO₂, whose cobalt has no moment, it is 6.5 eV where HSE06 gives 4.2.", "At each structure's end our DFT code searched for a lower electronic state, with the net spin free. The atoms were held in that search, so it can miss a state that is lower only once they have moved. For the states that count it found none more than 0.03 eV lower.", "At a charge of +1 the defect was also relaxed from the structure and spin that it has in HSE06, which gave no clearly lower state that it holds tightly.", "With r²SCAN+rVV10, VASP also relaxed the states that are stable or nearly so in a larger supercell, of 114 atoms whose images lie 14.4 Å apart, and corrected them likewise. That changed their energies by +0.30 eV at +1, +0.12 eV at 0, +0.03 eV at −1, −0.04 eV at −2 and −0.12 eV at −3. In that cell they and the perfect crystal were last relaxed with four k-points in place of one, which by itself changed their energies by up to 0.06 eV, except that a state with a trapped or a widely spread carrier kept one, and takes that change from a state without it. DD-RSH-CAM wasn't run in that cell, and its energies at those charges are given the same changes. A still larger cell might move a level by up to as much again, either way. Any other charge takes the change of the nearest one that was repeated without a trapped carrier. Where its own hole is spread and not trapped, that state takes the change of the one without it.", "As the Fermi level rises through the gap, the defect's charge goes from 0 to −1, then −2, then −3. (0/−1) lies 0.53 eV above the valence-band top and 0.98 eV below the conduction-band bottom. (−1/−2) lies 0.92 eV above the valence-band top and 0.59 eV below the conduction-band bottom. (−2/−3) lies 1.45 eV above the valence-band top and 0.06 eV below the conduction-band bottom. No positive state was found to be stable in the gap (though the crossing (+1/0) lies only 0.02 eV inside the valence band).", "Counting from the valence-band top, the study from r²SCAN+rVV10's energies, in HSE06's gap of 1.5 eV, has (+1/0) at 0.03 eV; (0/−1) at 0.59 eV; (−1/−2) at 0.95 eV; (−2/−3) at 1.47 eV. That puts (+1/0) 1.47 eV, (0/−1) 0.92 eV, (−1/−2) 0.56 eV and (−2/−3) 0.03 eV below HSE06's conduction-band bottom.", "At a charge of −1, with two unpaired electrons and 68% of the atoms' spin on four W, it has 4 Se at 2.04 to 2.08 Å, where W had 6 Se at 2.52 Å (of which 2 Se are now 3.37 Å away), and lies 0.9 Å off the site, and one Se atom has moved 0.9 Å towards the defect's site. At a charge of 0, with one unpaired electron and 69% of the atoms' spin on four W, it has 4 Se at 2.03 to 2.10 Å, where W had 6 Se at 2.52 Å (of which 2 Se are now 3.39 Å away), and lies 0.9 Å off the site, and one Se atom has moved 0.9 Å towards the defect's site. At a charge of −2, with one unpaired electron and 54% of the atoms' spin on two W, it has 4 Se at 2.02 to 2.09 Å, where W had 6 Se at 2.52 Å (of which 2 Se are now 3.34 Å away), and lies 0.8 Å off the site, and one Se atom has moved 0.9 Å towards the defect's site. At a charge of −3, it has 4 Se at 2.02 to 2.09 Å, where W had 6 Se at 2.52 Å (of which 2 Se are now 3.34 Å away), and lies 0.8 Å off the site, and one Se atom has moved 0.8 Å towards the defect's site.", "The defect's own relaxation in DD-RSH-CAM gained 0.00 eV at +1, 0.01 eV at 0, 0.01 eV at −1, 0.01 eV at −2 and 0.01 eV at −3.", "At a charge of 0 the defect can capture an electron from the conduction-band bottom, which frees 0.98 eV. The atoms then move, by 2.2 amu^½ Å in mass-weighted distance, and give 0.10 eV to phonons, so the emission peaks at 0.88 eV. By the forces that set off that motion, the phonons' mean energy is 17 meV, and so the Huang–Rhys factor is 5.7. That makes the band 0.10 eV wide at half its height in the cold, and 0.17 eV at 300 K. The two states' parabolas cross 2.0 eV up, which is the classical barrier to capture without light. Any error in DD-RSH-CAM's gap passes into these energies. Stiff modes rule the phonons' mean energy, so the Huang–Rhys factor is a lower bound. This hybrid's light, as it's calculated here, wasn't checked against measurement.", "Each layer's mean position in its plane was held, since in a supercell one defect can make whole layers slide, as it couldn't in a large crystal. That near the conduction-band bottom, and at so high a charge, (−2/−3) may not lie in the gap at all, given the error of the correction for the cell's size."]}, "run_times": ["HSE06 single point, with a search for lower states, in our DFT code, 2 runs (54 atoms): 599 to 868 s each on 8 vCPUs (Intel Xeon).", "HSE06 relaxation, with a search for lower states, in our DFT code, 12 runs (54 atoms): 177 to 2,837 s each on 8 vCPUs (AMD EPYC, Intel Xeon).", "HSE06 band edges of the host in our DFT code (6 atoms): 7 s on 16 vCPUs (AMD EPYC).", "HSE06 relaxation of the host's own cell in our DFT code (6 atoms): 26 s on 8 vCPUs (Intel Xeon).", "HSE06 band edges of the host in our DFT code (6 atoms): 41 s on 8 vCPUs (Intel Xeon).", "DD-RSH-CAM single point, with a search for lower states, in our DFT code, 2 runs (54 atoms): 755 to 1,091 s each on 8 vCPUs (AMD EPYC, Intel Xeon).", "DD-RSH-CAM relaxation, with a search for lower states, in our DFT code, 12 runs (54 atoms): 417 to 5,501 s each on 8 vCPUs (AMD EPYC, Intel Xeon).", "DD-RSH-CAM band edges of the host in our DFT code (6 atoms): 7 s on 16 vCPUs (AMD EPYC).", "DD-RSH-CAM relaxation of the host's own cell in our DFT code (6 atoms): 17 s on 8 vCPUs (Intel Xeon).", "DD-RSH-CAM band edges of the host in our DFT code (6 atoms): 17 s on 8 vCPUs (AMD EPYC).", "HSE06 single point of a reference in our DFT code, 2 runs (1 to 12 atoms): 13 to 14 s each on 8 vCPUs (AMD EPYC).", "r²SCAN+rVV10 single point, with a search for lower states, in our DFT code, 6 runs (54 atoms): 100 to 232 s each on 8 vCPUs (AMD EPYC, Intel Xeon).", "r²SCAN+rVV10 single point of a reference in our DFT code, 2 runs (1 to 12 atoms): 3 s each on 8 vCPUs (AMD EPYC).", "G₀W₀ of the host in our DFT code (6 atoms): 12 s on 16 vCPUs (AMD EPYC).", "G₀W₀ of a doped supercell in our DFT code, 2 runs (54 atoms): 81 to 94 s each on 16 vCPUs (AMD EPYC, Intel Xeon)."]}